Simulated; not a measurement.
{"formula": "YRh3Ge2", "space_group": "P6_3/mmc", "property": "electric field gradients and quadrupole couplings", "method": {"name": "r²SCAN", "program": "dft", "known_error": "In our tests on 74 crystals, 83 quadrupole couplings of various elements lay typically 10% from the measured ones, and within 25% four times in five, though small ones can be far off."}, "notes": ["The gradients are for atoms at rest. Vzz is the tensor's principal value of largest size. A coupling is the size of eQVzz/h, for the isotope's tabulated quadrupole moment Q (Stone, IAEA, INDC(NDS)-0833, 2021). A site's number counts its element's sites in the structure's order."], "caution": "Some of these results are doubtful; see the notes after them.", "values": {"sites": {"Y": {"Vzz_1e21_V_per_m2": -3.19, "asymmetry": 0.0}, "Rh1": {"Vzz_1e21_V_per_m2": null}, "Rh2": {"Vzz_1e21_V_per_m2": null}, "Ge": {"Vzz_1e21_V_per_m2": 5.9, "asymmetry": 0.0, "Vzz_axis": "along c (towards a neighbouring Rh)", "isotope": "73Ge", "quadrupole_coupling_size_MHz": 28.0, "highest_NQR_line_MHz": 4.66}}}, "structure": {"cell": {"a": 4.286, "c": 12.278}, "sites": [["Y", "2b", 0, 0, 0.25], ["Rh", "2a", 0, 0, 0], ["Rh", "4f", "1/3", "2/3", 0.1158], ["Ge", "4f", "1/3", "2/3", 0.5888]], "relaxed_in": "r²SCAN", "starting_structure": "a calculated one from the Alexandria database"}, "ground_state": {"method": "r²SCAN", "program": "dft", "energy_above_hull_meV_per_atom": 37, "magnetic_order": "none"}, "notes_on_the_results": {"notes": ["In 10²¹ V/m², Vzz comes out as −0.38 (asymmetry 0.00) at Rh1 and +1.74 (asymmetry 0.00) at Rh2. That isn't given as a value, since it changes much with the k-points.", "By Löwdin's projections, Ge's p orbital along the axis of Vzz holds 0.90 electrons, and the two across it 0.98 each on average. These counts move charge from anions to cations, so they compare only between sites with like neighbours, and to about 0.03 electron. In our tests an imbalance of under 0.2 electron followed the gradient poorly.", "At Y, a coarser mesh of k-points may change the gradient by up to a quarter, or by 0.04 × 10²¹ V/m² where it is small.", "The remaining notes are on the crystal's structure and ground state.", "The crystal lies 37 meV per atom above another structure of this formula, one built by analogy with a form of YRh₃Si₂, in space group Imma."]}, "run_times": {"this_property": ["r²SCAN single point with electric field gradients (12 atoms, 1,350 k-points): 16 s on 16 vCPUs (Intel Xeon).", "r²SCAN single point with electric field gradients (12 atoms, 576 k-points): 36 s on 4 vCPUs (Intel Xeon).", "r²SCAN single point (12 atoms, 576 k-points): 48 s on 4 vCPUs (Intel Xeon).", "Together these used 9.9 vCPU-minutes."]}}